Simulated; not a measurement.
{"material": "amorphous Si₀.₆Dy₀.₄O₁.₅₄N₀.₁₇ on GaN", "family": "amorphous insulators on GaN and silicon carbide", "design": {"channel": "GaN", "host": "Si", "guest": "Dy", "share": 0.4, "nitrogen": 0.1}, "what": "one periodic stack of amorphous Si₀.₆Dy₀.₄O₁.₅₄N₀.₁₇ and GaN(0001), with two interfaces", "formula": "Dy17Ga120H18N129O73Si26", "method": "Quenched from the melt with the learned potential PET-MAD, and partly relaxed in r²SCAN (our DFT code) with the channel's inner planes held. The barriers use this stack's line-up, HSE06 edges for the channel, and dielectric-dependent PBE0 edges for the vibrating glass. The channel is two mirrored halves, whose backs are capped with hydrogen and face each other across a gap.", "check_against_measurements": {"summary": "Barriers for holes were compared with 18 photoemission values from three groups, mostly of simple oxides on GaN. A change of insulator within one group's values was 0.63 eV off, against 1.03 eV for predicting no change, but among the metal oxides alone it was hardly better than predicting no change. Barriers for electrons failed the same check (1.6 eV off, no better than no change), and oxynitrides, the interface's own dipole and the other properties are unchecked.", "properties": {"barrier for holes": {"bar": "missed, with an error in a change of 0.63 eV, where 0.5 was allowed and predicting no change gives 1.03", "least_change_taken_as_resolved": "0.65 eV"}}, "failed": {"barrier for electrons": "an error in a change of 1.63 eV, against a bar of 0.50 and 1.60 for predicting no change"}}, "known_limit": "Against 12 measured cases on GaN and SiC, ten of this method's conduction edges were within about 0.8 eV, as often high as low. MgO's was about 3 eV too low, and that of an oxide of Al and Ti 1.5 eV too high. So a change in the barrier for electrons between insulators was no better than predicting none. Where our DFT code holds a lanthanide's 4f shell in the core, it uses pslibrary's PAW files with an added f projector. That projector was set by agreement with VASP, so a repeat in VASP isn't wholly independent.", "caveats": ["The learned potential treated Dy as Y. DFT has Dy with its 4f shell in the core, so the edges leave out any 4f levels.", "By our own rule, a cell is partly crystallised if its cations' strongest Bragg peak is over half a perfect crystal's. Glassy ones have 0.15 to 0.4 of it, and some lie between.", "The hybrid's gaps of these glasses can miss those of real films by about 2 eV either way. Silica's is 9.9 eV against a measured 8.9 (Afanas'ev and Stesmans, 2000), and MgO's barriers on GaN are 2.3 eV for holes and 0.1 for electrons, against a measured 1.2 and 2.8 (Supardan and colleagues, 2019)."], "against_photoemission": "This very pair wasn't compared. In the check's SiO₂ on GaN, the barrier for holes is within 0.1 eV of the median of 2 series of measurements (whose values span 1.2 eV). Nitrogen moves the valence edge, and this design may miss by another amount.", "quench_ps": 13.8, "partly_crystallised": false, "strongest_bragg_peak_of_the_cations": 0.197, "barriers_ev": {"electrons": 2.88, "holes": 0.688}, "r2scan_gap_at_one_k_point_ev": 1.591, "largest_force_left_ev_angstrom": 0.052, "structure_from_learned_potential": {"lattice_angstrom": [[9.567, 5.524, 0.0], [-9.567, 5.524, 0.0], [0.0, 0.0, 47.065]], "sites_fractional": [["Ga", 0.001, 0.4994, 0.5953], ["Ga", 0.1613, 0.832, 0.5997], ["Ga", 0.9882, 0.9935, 0.5984], ["Ga", 0.1653, 0.3344, 0.5939], ["Ga", 0.3304, 0.6663, 0.5909], ["Ga", 0.3311, 0.1714, 0.5954], ["Ga", 0.4996, 0.5043, 0.5922], ["Ga", 0.6601, 0.833, 0.5936], ["Ga", 0.4948, 0.9981, 0.5953], ["Ga", 0.6662, 0.3307, 0.5966], ["Ga", 0.832, 0.6633, 0.5969], ["Ga", 0.8314, 0.1634, 0.5975], ["N", 0.1638, 0.6702, 0.5821], ["N", 0.3276, 0.0008, 0.5841], ["N", 0.1589, 0.162, 0.5839], ["N", 0.3323, 0.5009, 0.5799], ["N", 0.4956, 0.8343, 0.5803], ["N", 0.4994, 0.3335, 0.5814], ["N", 0.6693, 0.6702, 0.5818], ["N", 0.8283, 0.998, 0.582], ["N", 0.6645, 0.1633, 0.5834], ["N", 0.833, 0.4971, 0.5829], ["N", 0.9981, 0.8334, 0.5838], ["N", 0.9953, 0.3308, 0.5822], ["Ga", 0.1653, 0.6678, 0.5406], ["Ga", 0.3318, 0.9994, 0.5416], ["Ga", 0.1651, 0.1651, 0.5413], ["Ga", 0.3332, 0.4997, 0.5392], ["Ga", 0.5002, 0.8341, 0.5395], ["Ga", 0.5002, 0.3326, 0.5404], ["Ga", 0.6682, 0.6677, 0.5404], ["Ga", 0.8336, 0.0004, 0.5409], ["Ga", 0.667, 0.1664, 0.5414], ["Ga", 0.8331, 0.4997, 0.5412], ["Ga", 0.0002, 0.8338, 0.542], ["Ga", 0.9986, 0.3328, 0.5408], ["N", 0.0, 0.5, 0.5274], ["N", 0.1667, 0.8333, 0.5274], ["N", 0.0, 0.0, 0.5274], ["N", 0.1667, 0.3333, 0.5274], ["N", 0.3333, 0.6667, 0.5274], ["N", 0.3333, 0.1667, 0.5274], ["N", 0.5, 0.5, 0.5274], ["N", 0.6667, 0.8333, 0.5274], ["N", 0.5, 0.0, 0.5274], ["N", 0.6667, 0.3333, 0.5274], ["N", 0.8333, 0.6667, 0.5274], ["N", 0.8333, 0.1667, 0.5274], ["Ga", 0.0, 0.5, 0.4858], ["Ga", 0.1667, 0.8333, 0.4858], ["Ga", 0.0, 0.0, 0.4858], ["Ga", 0.1667, 0.3333, 0.4858], ["Ga", 0.3333, 0.6667, 0.4858], ["Ga", 0.3333, 0.1667, 0.4858], ["Ga", 0.5, 0.5, 0.4858], ["Ga", 0.6667, 0.8333, 0.4858], ["Ga", 0.5, 0.0, 0.4858], ["Ga", 0.6667, 0.3333, 0.4858], ["Ga", 0.8333, 0.6667, 0.4858], ["Ga", 0.8333, 0.1667, 0.4858], ["N", 0.1667, 0.6667, 0.4722], ["N", 0.3333, 1.0, 0.4722], ["N", 0.1667, 0.1667, 0.4722], ["N", 0.3333, 0.5, 0.4722], ["N", 0.5, 0.8333, 0.4722], ["N", 0.5, 0.3333, 0.4722], ["N", 0.6667, 0.6667, 0.4722], ["N", 0.8333, 1.0, 0.4722], ["N", 0.6667, 0.1667, 0.4722], ["N", 0.8333, 0.5, 0.4722], ["N", 0.0, 0.8333, 0.4722], ["N", 1.0, 0.3333, 0.4722], ["Ga", 0.1667, 0.6667, 0.4306], ["Ga", 0.3333, 1.0, 0.4306], ["Ga", 0.1667, 0.1667, 0.4306], ["Ga", 0.3333, 0.5, 0.4306], ["Ga", 0.5, 0.8333, 0.4306], ["Ga", 0.5, 0.3333, 0.4306], ["Ga", 0.6667, 0.6667, 0.4306], ["Ga", 0.8333, 1.0, 0.4306], ["Ga", 0.6667, 0.1667, 0.4306], ["Ga", 0.8333, 0.5, 0.4306], ["Ga", 0.0, 0.8333, 0.4306], ["Ga", 1.0, 0.3333, 0.4306], ["N", 0.0, 0.5, 0.417], ["N", 0.1667, 0.8333, 0.417], ["N", 0.0, 0.0, 0.417], ["N", 0.1667, 0.3333, 0.417], ["N", 0.3333, 0.6667, 0.417], ["N", 0.3333, 0.1667, 0.417], ["N", 0.5, 0.5, 0.417], ["N", 0.6667, 0.8333, 0.417], ["N", 0.5, 0.0, 0.417], ["N", 0.6667, 0.3333, 0.417], ["N", 0.8333, 0.6667, 0.417], ["N", 0.8333, 0.1667, 0.417], ["Ga", 0.0, 0.5, 0.3754], ["Ga", 0.1667, 0.8333, 0.3754], ["Ga", 0.0, 0.0, 0.3754], ["Ga", 0.1667, 0.3333, 0.3754], ["Ga", 0.3333, 0.6667, 0.3754], ["Ga", 0.3333, 0.1667, 0.3754], ["Ga", 0.5, 0.5, 0.3754], ["Ga", 0.6667, 0.8333, 0.3754], ["Ga", 0.5, 0.0, 0.3754], ["Ga", 0.6667, 0.3333, 0.3754], ["Ga", 0.8333, 0.6667, 0.3754], ["Ga", 0.8333, 0.1667, 0.3754], ["N", 0.1667, 0.6667, 0.3618], ["N", 0.3333, 1.0, 0.3618], ["N", 0.1667, 0.1667, 0.3618], ["N", 0.3333, 0.5, 0.3618], ["N", 0.5, 0.8333, 0.3618], ["N", 0.5, 0.3333, 0.3618], ["N", 0.6667, 0.6667, 0.3618], ["N", 0.8333, 1.0, 0.3618], ["N", 0.6667, 0.1667, 0.3618], ["N", 0.8333, 0.5, 0.3618], ["N", 0.0, 0.8333, 0.3618], ["N", 1.0, 0.3333, 0.3618], ["H", 0.3333, 1.0, 0.3401], ["H", 0.1667, 0.1667, 0.3401], ["H", 0.3333, 0.5, 0.3401], ["H", 0.5, 0.8333, 0.3401], ["H", 0.6667, 0.6667, 0.3401], ["H", 0.6667, 0.1667, 0.3401], ["H", 0.8333, 0.5, 0.3401], ["H", 0.0, 0.8333, 0.3401], ["H", 1.0, 0.3333, 0.3401], ["Ga", 0.0132, 0.5065, 0.9983], ["Ga", 0.1755, 0.8369, 0.0011], ["Ga", 0.0035, 0.9987, 0.9982], ["Ga", 0.1694, 0.3309, 0.002], ["Ga", 0.339, 0.6683, 0.0039], ["Ga", 0.339, 0.1713, 0.9956], ["Ga", 0.5039, 0.5006, 0.0027], ["Ga", 0.6697, 0.8337, 0.9997], ["Ga", 0.5036, 0.0047, 0.0016], ["Ga", 0.6735, 0.3362, 0.9987], ["Ga", 0.8387, 0.6714, 0.9988], ["Ga", 0.8408, 0.1692, 0.9989], ["N", 0.1729, 0.669, 0.0154], ["N", 0.3386, 0.0075, 0.0137], ["N", 0.1714, 0.1634, 0.0132], ["N", 0.334, 0.4989, 0.0149], ["N", 0.5055, 0.8375, 0.0139], ["N", 0.5055, 0.3346, 0.0133], ["N", 0.6709, 0.6687, 0.0142], ["N", 0.8355, 0.0004, 0.0132], ["N", 0.6758, 0.1704, 0.0135], ["N", 0.842, 0.5041, 0.0111], ["N", 0.0066, 0.8355, 0.0132], ["N", 0.0034, 0.336, 0.0131], ["Ga", 0.1665, 0.6667, 0.056], ["Ga", 0.3338, 0.0019, 0.0549], ["Ga", 0.1677, 0.1648, 0.0546], ["Ga", 0.333, 0.4993, 0.0562], ["Ga", 0.5017, 0.8347, 0.0556], ["Ga", 0.5001, 0.332, 0.0547], ["Ga", 0.6678, 0.6674, 0.0553], ["Ga", 0.834, 0.0004, 0.0547], ["Ga", 0.6688, 0.1678, 0.0549], ["Ga", 0.8345, 0.5007, 0.0539], ["Ga", 0.0008, 0.834, 0.0547], ["Ga", 0.9998, 0.3338, 0.0549], ["N", 0.0, 0.5, 0.0688], ["N", 0.1667, 0.8333, 0.0688], ["N", 0.0, 0.0, 0.0688], ["N", 0.1667, 0.3333, 0.0688], ["N", 0.3333, 0.6667, 0.0688], ["N", 0.3333, 0.1667, 0.0688], ["N", 0.5, 0.5, 0.0688], ["N", 0.6667, 0.8333, 0.0688], ["N", 0.5, 0.0, 0.0688], ["N", 0.6667, 0.3333, 0.0688], ["N", 0.8333, 0.6667, 0.0688], ["N", 0.8333, 0.1667, 0.0688], ["Ga", 0.0, 0.5, 0.1104], ["Ga", 0.1667, 0.8333, 0.1104], ["Ga", 0.0, 0.0, 0.1104], ["Ga", 0.1667, 0.3333, 0.1104], ["Ga", 0.3333, 0.6667, 0.1104], ["Ga", 0.3333, 0.1667, 0.1104], ["Ga", 0.5, 0.5, 0.1104], ["Ga", 0.6667, 0.8333, 0.1104], ["Ga", 0.5, 0.0, 0.1104], ["Ga", 0.6667, 0.3333, 0.1104], ["Ga", 0.8333, 0.6667, 0.1104], ["Ga", 0.8333, 0.1667, 0.1104], ["N", 0.1667, 0.6667, 0.124], ["N", 0.3333, 1.0, 0.124], ["N", 0.1667, 0.1667, 0.124], ["N", 0.3333, 0.5, 0.124], ["N", 0.5, 0.8333, 0.124], ["N", 0.5, 0.3333, 0.124], ["N", 0.6667, 0.6667, 0.124], ["N", 0.8333, 1.0, 0.124], ["N", 0.6667, 0.1667, 0.124], ["N", 0.8333, 0.5, 0.124], ["N", 0.0, 0.8333, 0.124], ["N", 1.0, 0.3333, 0.124], ["Ga", 0.1667, 0.6667, 0.1655], ["Ga", 0.3333, 1.0, 0.1655], ["Ga", 0.1667, 0.1667, 0.1655], ["Ga", 0.3333, 0.5, 0.1655], ["Ga", 0.5, 0.8333, 0.1655], ["Ga", 0.5, 0.3333, 0.1655], ["Ga", 0.6667, 0.6667, 0.1655], ["Ga", 0.8333, 1.0, 0.1655], ["Ga", 0.6667, 0.1667, 0.1655], ["Ga", 0.8333, 0.5, 0.1655], ["Ga", 0.0, 0.8333, 0.1655], ["Ga", 1.0, 0.3333, 0.1655], ["N", 0.0, 0.5, 0.1791], ["N", 0.1667, 0.8333, 0.1791], ["N", 0.0, 0.0, 0.1791], ["N", 0.1667, 0.3333, 0.1791], ["N", 0.3333, 0.6667, 0.1791], ["N", 0.3333, 0.1667, 0.1791], ["N", 0.5, 0.5, 0.1791], ["N", 0.6667, 0.8333, 0.1791], ["N", 0.5, 0.0, 0.1791], ["N", 0.6667, 0.3333, 0.1791], ["N", 0.8333, 0.6667, 0.1791], ["N", 0.8333, 0.1667, 0.1791], ["Ga", 0.0, 0.5, 0.2207], ["Ga", 0.1667, 0.8333, 0.2207], ["Ga", 0.0, 0.0, 0.2207], ["Ga", 0.1667, 0.3333, 0.2207], ["Ga", 0.3333, 0.6667, 0.2207], ["Ga", 0.3333, 0.1667, 0.2207], ["Ga", 0.5, 0.5, 0.2207], ["Ga", 0.6667, 0.8333, 0.2207], ["Ga", 0.5, 0.0, 0.2207], ["Ga", 0.6667, 0.3333, 0.2207], ["Ga", 0.8333, 0.6667, 0.2207], ["Ga", 0.8333, 0.1667, 0.2207], ["N", 0.1667, 0.6667, 0.2343], ["N", 0.3333, 1.0, 0.2343], ["N", 0.1667, 0.1667, 0.2343], ["N", 0.3333, 0.5, 0.2343], ["N", 0.5, 0.8333, 0.2343], ["N", 0.5, 0.3333, 0.2343], ["N", 0.6667, 0.6667, 0.2343], ["N", 0.8333, 1.0, 0.2343], ["N", 0.6667, 0.1667, 0.2343], ["N", 0.8333, 0.5, 0.2343], ["N", 0.0, 0.8333, 0.2343], ["N", 1.0, 0.3333, 0.2343], ["H", 0.3333, 1.0, 0.256], ["H", 0.1667, 0.1667, 0.256], ["H", 0.3333, 0.5, 0.256], ["H", 0.5, 0.8333, 0.256], ["H", 0.6667, 0.6667, 0.256], ["H", 0.6667, 0.1667, 0.256], ["H", 0.8333, 0.5, 0.256], ["H", 0.0, 0.8333, 0.256], ["H", 1.0, 0.3333, 0.256], ["O", 0.1911, 0.3811, 0.6311], ["Si", 0.4701, 0.8126, 0.6457], ["O", 0.461, 0.5927, 0.9173], ["O", 0.6198, 0.1137, 0.8661], ["O", 0.8722, 0.1706, 0.9577], ["Si", 0.7558, 0.0925, 0.8664], ["Dy", 0.9778, 0.6403, 0.6668], ["O", 0.8194, 0.8336, 0.9125], ["O", 0.6862, 0.4488, 0.855], ["N", 0.6381, 0.2434, 0.7535], ["Dy", 0.834, 0.0641, 0.8082], ["Si", 0.1666, 0.3001, 0.79], ["Si", 0.5151, 0.1752, 0.949], ["O", 0.362, 0.3568, 0.7142], ["O", 0.2025, 0.9686, 0.8234], ["Dy", 0.4723, 0.3581, 0.8421], ["Dy", 0.7322, 0.7417, 0.662], ["O", 0.1536, 0.8313, 0.6393], ["Dy", 0.1105, 0.2667, 0.8711], ["O", 0.2359, 0.4706, 0.7948], ["Si", 0.2119, 0.6864, 0.9507], ["N", 0.3177, 0.6533, 0.7257], ["O", 0.951, 0.7129, 0.8558], ["O", 0.2004, 0.5138, 0.6778], ["O", 0.6349, 0.9065, 0.7838], ["O", 0.8332, 0.6538, 0.6354], ["O", 0.3295, 0.6632, 0.6329], ["O", 0.0528, 0.5901, 0.71], ["O", 0.4122, 0.9184, 0.7627], ["O", 0.7812, 0.9601, 0.6791], ["Si", 0.1222, 0.0527, 0.8294], ["O", 0.2162, 0.8208, 0.9642], ["O", 0.9336, 0.9719, 0.6367], ["O", 0.704, 0.6868, 0.854], ["O", 0.1565, 0.2922, 0.9633], ["O", 0.0019, 0.2315, 0.7868], ["O", 0.4759, 0.5171, 0.9643], ["Si", 0.1663, 0.5345, 0.7104], ["O", 0.8109, 0.092, 0.8979], ["Dy", 0.8554, 0.3572, 0.7294], ["Dy", 0.1719, 0.768, 0.8377], ["O", 0.3493, 0.9381, 0.8813], ["N", 0.3644, 0.7605, 0.8055], ["O", 0.5199, 0.0354, 0.9625], ["Dy", 0.2082, 0.7214, 0.7601], ["O", 0.3634, 0.6823, 0.9613], ["Si", 0.7761, 0.9908, 0.7142], ["O", 0.0569, 0.6164, 0.803], ["O", 0.5843, 0.0813, 0.8038], ["O", 0.3485, 0.1021, 0.7389], ["Si", 0.6245, 0.7839, 0.7614], ["Si", 0.3863, 0.6139, 0.8018], ["O", 0.5419, 0.1544, 0.6823], ["Dy", 0.1239, 0.2039, 0.7169], ["Si", 0.5134, 0.4788, 0.7043], ["Si", 0.6366, 0.2425, 0.7892], ["O", 0.8387, 0.7084, 0.9609], ["O", 0.0991, 0.0691, 0.8637], ["Dy", 0.6651, 0.0092, 0.9322], ["O", 0.9613, 0.9747, 0.8187], ["Dy", 0.3099, 0.0119, 0.6638], ["O", 0.8089, 0.5953, 0.8098], ["N", 0.9695, 0.9966, 0.9578], ["Dy", 0.5275, 0.0508, 0.7255], ["Si", 0.6528, 0.3066, 0.6705], ["O", 0.2014, 0.2275, 0.82], ["Dy", 0.3328, 0.3475, 0.9299], ["Si", 0.3493, 0.7985, 0.8933], ["Si", 0.9055, 0.0808, 0.6565], ["Si", 0.4999, 0.6609, 0.9486], ["Si", 0.4989, 0.3592, 0.6424], ["N", 0.3748, 0.1935, 0.9551], ["O", 0.6247, 0.498, 0.729], ["O", 0.8692, 0.7191, 0.6918], ["Si", 0.8904, 0.5251, 0.7943], ["O", 0.5413, 0.1374, 0.9158], ["O", 0.5071, 0.8443, 0.9028], ["O", 0.8009, 0.3986, 0.6853], ["N", 0.6567, 0.8128, 0.9575], ["O", 0.4678, 0.819, 0.6796], ["O", 0.1682, 0.0335, 0.6975], ["Dy", 0.4583, 0.3112, 0.7548], ["O", 0.3043, 0.6956, 0.8659], ["O", 0.9151, 0.0114, 0.7288], ["O", 0.7603, 0.7735, 0.7646], ["O", 0.0897, 0.216, 0.9158], ["O", 0.05, 0.5206, 0.6346], ["O", 0.5258, 0.2919, 0.8003], ["O", 0.4852, 0.6434, 0.7729], ["O", 0.3355, 0.4018, 0.8774], ["O", 0.0844, 0.5396, 0.9613], ["O", 0.0287, 0.1872, 0.6761], ["O", 0.0753, 0.382, 0.7258], ["Si", 0.1864, 0.509, 0.6446], ["O", 0.2304, 0.7107, 0.9168], ["Dy", 0.8681, 0.71, 0.7372], ["O", 0.4268, 0.1969, 0.8713], ["Si", 0.2226, 0.9708, 0.7226], ["N", 0.5324, 0.6258, 0.6907], ["O", 0.1098, 0.8466, 0.7433], ["O", 0.7994, 0.3539, 0.8005], ["O", 0.306, 0.9093, 0.7041], ["O", 0.3532, 0.21, 0.6361], ["Si", 0.4915, 0.9173, 0.7915], ["Dy", 0.4903, 0.6518, 0.8714], ["Dy", 0.877, 0.8824, 0.8695], ["O", 0.5489, 0.3922, 0.6768], ["O", 0.2373, 0.2646, 0.7642], ["O", 0.4562, 0.9435, 0.6338], ["O", 0.4486, 0.5655, 0.8277], ["O", 0.7179, 0.9451, 0.8505], ["N", 0.6118, 0.8497, 0.7279], ["N", 0.6325, 0.3264, 0.6354], ["Si", 0.4845, 0.102, 0.8827], ["O", 0.6046, 0.8094, 0.6324], ["O", 0.895, 0.2036, 0.848], ["Si", 0.8308, 0.8362, 0.9464], ["O", 0.8994, 0.5451, 0.7596], ["Si", 0.7893, 0.6053, 0.8447], ["Si", 0.4713, 0.7222, 0.707], ["Si", 0.015, 0.1641, 0.9473], ["O", 0.8372, 0.1496, 0.636], ["O", 0.6603, 0.3085, 0.96], ["O", 0.5067, 0.4989, 0.6312], ["O", 0.7585, 0.128, 0.7169]]}, "structure_after_r2scan": {"lattice_angstrom": [[9.567, 5.524, 0.0], [-9.567, 5.524, 0.0], [0.0, 0.0, 47.065]], "sites_fractional": [["Ga", 0.9996, 0.4976, 0.5954], ["Ga", 0.1599, 0.8296, 0.6004], ["Ga", 0.9869, 0.9914, 0.5986], ["Ga", 0.1647, 0.3332, 0.5945], ["Ga", 0.3296, 0.6648, 0.5914], ["Ga", 0.33, 0.1696, 0.5959], ["Ga", 0.4991, 0.5027, 0.5927], ["Ga", 0.6592, 0.8316, 0.5944], ["Ga", 0.494, 0.9964, 0.5961], ["Ga", 0.6653, 0.3286, 0.5971], ["Ga", 0.8312, 0.6616, 0.5977], ["Ga", 0.8307, 0.1614, 0.5978], ["N", 0.1632, 0.6685, 0.5822], ["N", 0.3271, 0.9993, 0.5844], ["N", 0.1583, 0.161, 0.5841], ["N", 0.332, 0.4998, 0.5802], ["N", 0.4947, 0.8328, 0.5807], ["N", 0.4985, 0.332, 0.5816], ["N", 0.6686, 0.669, 0.5822], ["N", 0.8271, 0.9961, 0.5822], ["N", 0.6636, 0.1614, 0.5836], ["N", 0.8318, 0.4955, 0.5831], ["N", 0.9973, 0.8316, 0.584], ["N", 0.9947, 0.3291, 0.5823], ["Ga", 0.1653, 0.6678, 0.5408], ["Ga", 0.3317, 0.9992, 0.542], ["Ga", 0.1649, 0.165, 0.5416], ["Ga", 0.3332, 0.4997, 0.5395], ["Ga", 0.5002, 0.8341, 0.5399], ["Ga", 0.5001, 0.3326, 0.5406], ["Ga", 0.6683, 0.6677, 0.5408], ["Ga", 0.8333, 0.0001, 0.5411], ["Ga", 0.6668, 0.1661, 0.5417], ["Ga", 0.8329, 0.4995, 0.5414], ["Ga", 0.0, 0.8334, 0.5423], ["Ga", 0.9985, 0.3325, 0.541], ["N", 0.0, 0.5, 0.5274], ["N", 0.1667, 0.8333, 0.5274], ["N", 0.0, 0.0, 0.5274], ["N", 0.1667, 0.3333, 0.5274], ["N", 0.3333, 0.6667, 0.5274], ["N", 0.3333, 0.1667, 0.5274], ["N", 0.5, 0.5, 0.5274], ["N", 0.6667, 0.8333, 0.5274], ["N", 0.5, 0.0, 0.5274], ["N", 0.6667, 0.3333, 0.5274], ["N", 0.8333, 0.6667, 0.5274], ["N", 0.8333, 0.1667, 0.5274], ["Ga", 0.0, 0.5, 0.4858], ["Ga", 0.1667, 0.8333, 0.4858], ["Ga", 0.0, 0.0, 0.4858], ["Ga", 0.1667, 0.3333, 0.4858], ["Ga", 0.3333, 0.6667, 0.4858], ["Ga", 0.3333, 0.1667, 0.4858], ["Ga", 0.5, 0.5, 0.4858], ["Ga", 0.6667, 0.8333, 0.4858], ["Ga", 0.5, 0.0, 0.4858], ["Ga", 0.6667, 0.3333, 0.4858], ["Ga", 0.8333, 0.6667, 0.4858], ["Ga", 0.8333, 0.1667, 0.4858], ["N", 0.1667, 0.6667, 0.4722], ["N", 0.3333, 1.0, 0.4722], ["N", 0.1667, 0.1667, 0.4722], ["N", 0.3333, 0.5, 0.4722], ["N", 0.5, 0.8333, 0.4722], ["N", 0.5, 0.3333, 0.4722], ["N", 0.6667, 0.6667, 0.4722], ["N", 0.8333, 1.0, 0.4722], ["N", 0.6667, 0.1667, 0.4722], ["N", 0.8333, 0.5, 0.4722], ["N", 0.0, 0.8333, 0.4722], ["N", 1.0, 0.3333, 0.4722], ["Ga", 0.1667, 0.6667, 0.4306], ["Ga", 0.3333, 1.0, 0.4306], ["Ga", 0.1667, 0.1667, 0.4306], ["Ga", 0.3333, 0.5, 0.4306], ["Ga", 0.5, 0.8333, 0.4306], ["Ga", 0.5, 0.3333, 0.4306], ["Ga", 0.6667, 0.6667, 0.4306], ["Ga", 0.8333, 1.0, 0.4306], ["Ga", 0.6667, 0.1667, 0.4306], ["Ga", 0.8333, 0.5, 0.4306], ["Ga", 0.0, 0.8333, 0.4306], ["Ga", 1.0, 0.3333, 0.4306], ["N", 0.0, 0.5, 0.417], ["N", 0.1667, 0.8333, 0.417], ["N", 0.0, 0.0, 0.417], ["N", 0.1667, 0.3333, 0.417], ["N", 0.3333, 0.6667, 0.417], ["N", 0.3333, 0.1667, 0.417], ["N", 0.5, 0.5, 0.417], ["N", 0.6667, 0.8333, 0.417], ["N", 0.5, 0.0, 0.417], ["N", 0.6667, 0.3333, 0.417], ["N", 0.8333, 0.6667, 0.417], ["N", 0.8333, 0.1667, 0.417], ["Ga", 0.0, 0.5, 0.3754], ["Ga", 0.1667, 0.8333, 0.3754], ["Ga", 0.0, 0.0, 0.3754], ["Ga", 0.1667, 0.3333, 0.3754], ["Ga", 0.3333, 0.6667, 0.3754], ["Ga", 0.3333, 0.1667, 0.3754], ["Ga", 0.5, 0.5, 0.3754], ["Ga", 0.6667, 0.8333, 0.3754], ["Ga", 0.5, 0.0, 0.3754], ["Ga", 0.6667, 0.3333, 0.3754], ["Ga", 0.8333, 0.6667, 0.3754], ["Ga", 0.8333, 0.1667, 0.3754], ["N", 0.1667, 0.6667, 0.3618], ["N", 0.3333, 1.0, 0.3618], ["N", 0.1667, 0.1667, 0.3618], ["N", 0.3333, 0.5, 0.3618], ["N", 0.5, 0.8333, 0.3618], ["N", 0.5, 0.3333, 0.3618], ["N", 0.6667, 0.6667, 0.3618], ["N", 0.8333, 1.0, 0.3618], ["N", 0.6667, 0.1667, 0.3618], ["N", 0.8333, 0.5, 0.3618], ["N", 0.0, 0.8333, 0.3618], ["N", 1.0, 0.3333, 0.3618], ["H", 0.3333, 1.0, 0.3401], ["H", 0.1667, 0.1667, 0.3401], ["H", 0.3333, 0.5, 0.3401], ["H", 0.5, 0.8333, 0.3401], ["H", 0.6667, 0.6667, 0.3401], ["H", 0.6667, 0.1667, 0.3401], ["H", 0.8333, 0.5, 0.3401], ["H", 0.0, 0.8333, 0.3401], ["H", 1.0, 0.3333, 0.3401], ["Ga", 0.0111, 0.5061, 0.9983], ["Ga", 0.1745, 0.837, 0.0013], ["Ga", 0.0011, 0.9982, 0.9986], ["Ga", 0.1685, 0.3308, 0.0019], ["Ga", 0.3369, 0.6677, 0.0037], ["Ga", 0.3377, 0.171, 0.9956], ["Ga", 0.5019, 0.4999, 0.0021], ["Ga", 0.6662, 0.8326, 0.9998], ["Ga", 0.5027, 0.0042, 0.0017], ["Ga", 0.6716, 0.336, 0.9992], ["Ga", 0.8365, 0.672, 0.998], ["Ga", 0.8382, 0.1683, 0.999], ["N", 0.1715, 0.6683, 0.0154], ["N", 0.3379, 0.0072, 0.0138], ["N", 0.1699, 0.1631, 0.0133], ["N", 0.3329, 0.499, 0.0148], ["N", 0.503, 0.8365, 0.0141], ["N", 0.5039, 0.335, 0.0135], ["N", 0.6692, 0.6679, 0.014], ["N", 0.8331, 0.9997, 0.0134], ["N", 0.6746, 0.1702, 0.0138], ["N", 0.8408, 0.5053, 0.011], ["N", 0.0046, 0.8346, 0.013], ["N", 0.0021, 0.3357, 0.013], ["Ga", 0.1665, 0.6666, 0.056], ["Ga", 0.3338, 0.002, 0.0549], ["Ga", 0.1677, 0.1649, 0.0546], ["Ga", 0.333, 0.4993, 0.056], ["Ga", 0.5013, 0.8346, 0.0556], ["Ga", 0.4998, 0.3323, 0.0547], ["Ga", 0.6676, 0.6671, 0.0551], ["Ga", 0.8334, 0.0003, 0.0547], ["Ga", 0.6686, 0.1677, 0.055], ["Ga", 0.8344, 0.5012, 0.0538], ["Ga", 0.0003, 0.8337, 0.0546], ["Ga", 0.9996, 0.3337, 0.0547], ["N", 0.0, 0.5, 0.0688], ["N", 0.1667, 0.8333, 0.0688], ["N", 0.0, 0.0, 0.0688], ["N", 0.1667, 0.3333, 0.0688], ["N", 0.3333, 0.6667, 0.0688], ["N", 0.3333, 0.1667, 0.0688], ["N", 0.5, 0.5, 0.0688], ["N", 0.6667, 0.8333, 0.0688], ["N", 0.5, 0.0, 0.0688], ["N", 0.6667, 0.3333, 0.0688], ["N", 0.8333, 0.6667, 0.0688], ["N", 0.8333, 0.1667, 0.0688], ["Ga", 0.0, 0.5, 0.1104], ["Ga", 0.1667, 0.8333, 0.1104], ["Ga", 0.0, 0.0, 0.1104], ["Ga", 0.1667, 0.3333, 0.1104], ["Ga", 0.3333, 0.6667, 0.1104], ["Ga", 0.3333, 0.1667, 0.1104], ["Ga", 0.5, 0.5, 0.1104], ["Ga", 0.6667, 0.8333, 0.1104], ["Ga", 0.5, 0.0, 0.1104], ["Ga", 0.6667, 0.3333, 0.1104], ["Ga", 0.8333, 0.6667, 0.1104], ["Ga", 0.8333, 0.1667, 0.1104], ["N", 0.1667, 0.6667, 0.124], ["N", 0.3333, 1.0, 0.124], ["N", 0.1667, 0.1667, 0.124], ["N", 0.3333, 0.5, 0.124], ["N", 0.5, 0.8333, 0.124], ["N", 0.5, 0.3333, 0.124], ["N", 0.6667, 0.6667, 0.124], ["N", 0.8333, 1.0, 0.124], ["N", 0.6667, 0.1667, 0.124], ["N", 0.8333, 0.5, 0.124], ["N", 0.0, 0.8333, 0.124], ["N", 1.0, 0.3333, 0.124], ["Ga", 0.1667, 0.6667, 0.1655], ["Ga", 0.3333, 1.0, 0.1655], ["Ga", 0.1667, 0.1667, 0.1655], ["Ga", 0.3333, 0.5, 0.1655], ["Ga", 0.5, 0.8333, 0.1655], ["Ga", 0.5, 0.3333, 0.1655], ["Ga", 0.6667, 0.6667, 0.1655], ["Ga", 0.8333, 1.0, 0.1655], ["Ga", 0.6667, 0.1667, 0.1655], ["Ga", 0.8333, 0.5, 0.1655], ["Ga", 0.0, 0.8333, 0.1655], ["Ga", 1.0, 0.3333, 0.1655], ["N", 0.0, 0.5, 0.1791], ["N", 0.1667, 0.8333, 0.1791], ["N", 0.0, 0.0, 0.1791], ["N", 0.1667, 0.3333, 0.1791], ["N", 0.3333, 0.6667, 0.1791], ["N", 0.3333, 0.1667, 0.1791], ["N", 0.5, 0.5, 0.1791], ["N", 0.6667, 0.8333, 0.1791], ["N", 0.5, 0.0, 0.1791], ["N", 0.6667, 0.3333, 0.1791], ["N", 0.8333, 0.6667, 0.1791], ["N", 0.8333, 0.1667, 0.1791], ["Ga", 0.0, 0.5, 0.2207], ["Ga", 0.1667, 0.8333, 0.2207], ["Ga", 0.0, 0.0, 0.2207], ["Ga", 0.1667, 0.3333, 0.2207], ["Ga", 0.3333, 0.6667, 0.2207], ["Ga", 0.3333, 0.1667, 0.2207], ["Ga", 0.5, 0.5, 0.2207], ["Ga", 0.6667, 0.8333, 0.2207], ["Ga", 0.5, 0.0, 0.2207], ["Ga", 0.6667, 0.3333, 0.2207], ["Ga", 0.8333, 0.6667, 0.2207], ["Ga", 0.8333, 0.1667, 0.2207], ["N", 0.1667, 0.6667, 0.2343], ["N", 0.3333, 1.0, 0.2343], ["N", 0.1667, 0.1667, 0.2343], ["N", 0.3333, 0.5, 0.2343], ["N", 0.5, 0.8333, 0.2343], ["N", 0.5, 0.3333, 0.2343], ["N", 0.6667, 0.6667, 0.2343], ["N", 0.8333, 1.0, 0.2343], ["N", 0.6667, 0.1667, 0.2343], ["N", 0.8333, 0.5, 0.2343], ["N", 0.0, 0.8333, 0.2343], ["N", 1.0, 0.3333, 0.2343], ["H", 0.3333, 1.0, 0.256], ["H", 0.1667, 0.1667, 0.256], ["H", 0.3333, 0.5, 0.256], ["H", 0.5, 0.8333, 0.256], ["H", 0.6667, 0.6667, 0.256], ["H", 0.6667, 0.1667, 0.256], ["H", 0.8333, 0.5, 0.256], ["H", 0.0, 0.8333, 0.256], ["H", 1.0, 0.3333, 0.256], ["O", 0.1903, 0.3808, 0.6315], ["Si", 0.4678, 0.8094, 0.6464], ["O", 0.4547, 0.5902, 0.9168], ["O", 0.6074, 0.1336, 0.8655], ["O", 0.8681, 0.1691, 0.9579], ["Si", 0.7454, 0.1146, 0.8652], ["Dy", 0.9744, 0.6342, 0.6678], ["O", 0.8052, 0.8538, 0.9129], ["O", 0.6497, 0.4593, 0.8555], ["N", 0.63, 0.2335, 0.755], ["Dy", 0.8196, 0.083, 0.8072], ["Si", 0.1546, 0.3013, 0.788], ["Si", 0.5146, 0.1741, 0.9498], ["O", 0.3582, 0.3471, 0.7141], ["O", 0.1775, 0.9714, 0.8256], ["Dy", 0.4382, 0.341, 0.8419], ["Dy", 0.7281, 0.7348, 0.6631], ["O", 0.1502, 0.8264, 0.6398], ["Dy", 0.0793, 0.2701, 0.8734], ["O", 0.229, 0.4737, 0.7908], ["Si", 0.2082, 0.6869, 0.9506], ["N", 0.3129, 0.6461, 0.7266], ["O", 0.9218, 0.716, 0.8558], ["O", 0.1935, 0.5173, 0.678], ["O", 0.6337, 0.9032, 0.7835], ["O", 0.8305, 0.6483, 0.6361], ["O", 0.3264, 0.6614, 0.6332], ["O", 0.0444, 0.5825, 0.7118], ["O", 0.4043, 0.9091, 0.7633], ["O", 0.7789, 0.9548, 0.6794], ["Si", 0.0978, 0.0589, 0.8291], ["O", 0.2139, 0.8212, 0.9644], ["O", 0.9304, 0.967, 0.6367], ["O", 0.6827, 0.702, 0.8513], ["O", 0.1547, 0.2904, 0.9634], ["O", 0.991, 0.2411, 0.7843], ["O", 0.4695, 0.5131, 0.9638], ["Si", 0.1603, 0.5296, 0.7112], ["O", 0.8083, 0.1167, 0.8963], ["Dy", 0.8506, 0.3483, 0.7301], ["Dy", 0.137, 0.7676, 0.8403], ["O", 0.3428, 0.9492, 0.8834], ["N", 0.3649, 0.751, 0.8054], ["O", 0.5223, 0.0344, 0.9627], ["Dy", 0.2045, 0.7077, 0.7624], ["O", 0.3573, 0.6791, 0.9612], ["Si", 0.7701, 0.9875, 0.7144], ["O", 0.038, 0.609, 0.8073], ["O", 0.5769, 0.0715, 0.8047], ["O", 0.3383, 0.0908, 0.7397], ["Si", 0.6264, 0.7806, 0.7614], ["Si", 0.3822, 0.6055, 0.8006], ["O", 0.535, 0.1501, 0.6834], ["Dy", 0.1186, 0.1957, 0.717], ["Si", 0.5098, 0.4709, 0.7048], ["Si", 0.6216, 0.2322, 0.7906], ["O", 0.8324, 0.7096, 0.96], ["O", 0.0738, 0.0782, 0.8632], ["Dy", 0.6627, 0.0061, 0.9307], ["O", 0.9383, 0.9827, 0.8181], ["Dy", 0.3049, 0.0072, 0.6648], ["O", 0.7887, 0.5873, 0.8097], ["N", 0.9645, 0.9949, 0.9586], ["Dy", 0.5195, 0.0424, 0.7262], ["Si", 0.6483, 0.301, 0.6714], ["O", 0.1834, 0.2306, 0.8187], ["Dy", 0.3264, 0.3394, 0.9282], ["Si", 0.3425, 0.8064, 0.893], ["Si", 0.9019, 0.0752, 0.6567], ["Si", 0.4934, 0.6568, 0.9482], ["Si", 0.4972, 0.3554, 0.6427], ["N", 0.3728, 0.1908, 0.9554], ["O", 0.6198, 0.4865, 0.7296], ["O", 0.8638, 0.7101, 0.6926], ["Si", 0.8745, 0.5147, 0.7967], ["O", 0.5442, 0.1392, 0.9168], ["O", 0.4991, 0.845, 0.9019], ["O", 0.7964, 0.3933, 0.6862], ["N", 0.6482, 0.8094, 0.9581], ["O", 0.4633, 0.8118, 0.6801], ["O", 0.1582, 0.0206, 0.6984], ["Dy", 0.4472, 0.3001, 0.7552], ["O", 0.2889, 0.7043, 0.8655], ["O", 0.9099, 0.0165, 0.7297], ["O", 0.7623, 0.7696, 0.7633], ["O", 0.0816, 0.2112, 0.9165], ["O", 0.0449, 0.5165, 0.6345], ["O", 0.5055, 0.2746, 0.8015], ["O", 0.4907, 0.6374, 0.7734], ["O", 0.3076, 0.4015, 0.8775], ["O", 0.0785, 0.5408, 0.961], ["O", 0.0265, 0.1829, 0.6758], ["O", 0.0703, 0.3743, 0.7253], ["Si", 0.1825, 0.5076, 0.6448], ["O", 0.2263, 0.7134, 0.9169], ["Dy", 0.8618, 0.6901, 0.7381], ["O", 0.4131, 0.2118, 0.8786], ["Si", 0.2137, 0.9578, 0.7234], ["N", 0.5282, 0.6184, 0.6916], ["O", 0.1048, 0.8327, 0.7443], ["O", 0.7804, 0.3444, 0.8037], ["O", 0.3004, 0.9018, 0.7041], ["O", 0.3506, 0.2069, 0.6364], ["Si", 0.487, 0.9076, 0.7916], ["Dy", 0.4588, 0.6362, 0.8703], ["Dy", 0.8508, 0.8928, 0.8684], ["O", 0.5488, 0.3897, 0.677], ["O", 0.2265, 0.2577, 0.7638], ["O", 0.4544, 0.9408, 0.6345], ["O", 0.4258, 0.5407, 0.827], ["O", 0.7085, 0.9677, 0.8497], ["N", 0.6083, 0.8452, 0.7282], ["N", 0.6293, 0.3202, 0.636], ["Si", 0.4758, 0.1134, 0.8849], ["O", 0.6022, 0.8057, 0.633], ["O", 0.8835, 0.226, 0.8468], ["Si", 0.8225, 0.8387, 0.9465], ["O", 0.893, 0.5301, 0.762], ["Si", 0.7603, 0.611, 0.8435], ["Si", 0.4667, 0.7152, 0.7078], ["Si", 0.0109, 0.1622, 0.9481], ["O", 0.8326, 0.1435, 0.6362], ["O", 0.6584, 0.3085, 0.9609], ["O", 0.5066, 0.4961, 0.6316], ["O", 0.7484, 0.1225, 0.7161]]}, "definitions": "The barrier for holes is the channel's valence edge less the insulator's, and that for electrons is the insulator's conduction edge less the channel's. By our own rule, the glass's valence edge passes over one filled level for every 20 anions, which in oxides usually puts it 0.2 to 0.7 eV under the highest, and with nitrogen can put it further. Its conduction edge passes over up to as many empty levels that are spread over fewer than ten atoms.", "run_times": ["r²SCAN and HSE06 on the channel's crystal in our DFT code (4 atoms): 11 s on 16 vCPUs (Intel Xeon).", "melt, quench and vibrations of the glass with PET-MAD, 6 runs (109 atoms): 2,090 to 2,168 s each on 4 vCPUs (AMD EPYC).", "r²SCAN relaxation of the glass in our DFT code, 6 runs (109 atoms): 207 to 809 s each on 16 vCPUs (AMD EPYC, Intel Xeon).", "levels of the glass in our DFT code, once with HSE06 and twice with dielectric-dependent PBE0, 6 runs (109 atoms): 209 to 1,021 s each on 16 vCPUs (AMD EPYC, Intel Xeon).", "melt and quench of the insulator on the channel with PET-MAD, 10 runs (293 atoms): 909 to 2,349 s each on 16 vCPUs (AMD EPYC, Intel Xeon).", "r²SCAN relaxation of the stack in our DFT code, 10 runs (383 atoms): 430 to 835 s each on 16 vCPUs (AMD EPYC, Intel Xeon)."]}